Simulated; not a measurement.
{"what": "Modifying a surface, as before an etch: added I, on bare Ir(111)", "coverage": "4 I atoms in the cell, which is 5.2 per nm², or 1/3 for each (1×1) cell of the unreconstructed face", "series": "The coverage changes, through 1, 3, 4, 6 and 9 in the cell.", "method": "Plane-wave PAW DFT in our DFT code, with a smooth cutoff centred on 570 eV, a shifted 4×4 mesh, a dipole correction, and Gaussian smearing of 0.2 eV, extrapolated to zero. Slabs and gases were relaxed in r²SCAN+rVV10. RPBE and rev-vdW-DF2 are single points on the r²SCAN+rVV10 structures and lattice, and of those only rev-vdW-DF2 has dispersion. The cell keeps the untreated lattice, so a modified layer can be strained. Energies have no zero-point, thermal or spin–orbit terms, and none is a barrier. Each slab's energy had a search for lower electronic states, spin-polarised ones included. Each gas is the lowest of a few shapes, in each functional's own lowest spin, which needn't be the measured ground state.", "starting_surface": "Ir₆₀, over 76.4 Å². The slab was cut from the bulk crystal, with 5 atomic layers. The lowest 2 are held at the bulk's places.", "search": "Basin hopping with short anneals, on the learned potentials PET-MAD-XS and PET-MAD-S (1.6), which have no spin, tried 10,739 structures, with the added atoms on the surface, in its bonds and beneath it. The lowest structures with other added elements were also tried here, first on a learned potential. The surface's own atoms could move, but none was added or lost. A structure didn't count if a molecule had come off, if two like added atoms had bonded, if one lay among the held atoms, or if it stood over 6 Å above the starting top. DFT calculated 10 of them and relaxed 3, with PET-MAD-S choosing the optimiser's steps. DFT ranked them without spin, apart from the few that had a search for lower states. The lowest in this cell needn't be the real surface's form, nor one that it can reach.", "known_errors": "This kind's check against measurements passed for structures, and missed for energies and levels. In r²SCAN+rVV10, 25 bond lengths of adatoms on metals, Si and Ge were off by a mean 1.3% (0.03 Å), and the commonest site was right in all 30 layers, though for I on Ni(100) the lowest structure was a rebuilt one, and not the measured overlayer. It overbound H, O, Cl and I on metals by a mean 12% of the bond to the free atom (0.41 eV in 14 cases, against a mark of 8%), and by 28% in the four with a halogen. On those 14, rev-vdW-DF2 erred by 12% and RPBE by 5%. They take the lowest calculated coverage, which can be below the measured one. In r²SCAN+rVV10, eight changes of a work function, ionisation energy or electron affinity were off by a mean 38% (0.51 eV, against a mark of 25%), and 11 of 12 measured signs were right. The largest error was 87% (2.6 eV), for O on diamond, where the search found a rebuilt layer that the real surface needn't have. Against nine measured enthalpies of reactions among main-group gases, the bare electronic energies were off by a mean 2% (0.16 eV) in r²SCAN+rVV10, 8% in RPBE, 5% in rev-vdW-DF2 and 2% in HSE06. Against four of tungsten's fluorides, which also lack spin–orbit coupling, r²SCAN+rVV10 overbound by a mean 7% (0.9 eV). Removal energies haven't been checked against measurements, and aren't etch rates. They can jump by several eV between coverages, with how well the hole heals. Of about 1,600 whose remaining atoms another calculation also reached, a fifth were over 10% lower with the rest in its lowest known form. RPBE's removal energies can be far below the others'. In one test each on Si, TiN and HfO₂, relaxing the slabs in RPBE at its own volume raised them by 1, 5 and 19% (up to 0.65 eV), which closed under a fifth of that difference. A second search, twice as hard and from another seed, ended over 0.05 eV a cell above or below the first in 3 of 78 plain overlayers, and in 33 of 76 rebuilt layers. Those 33 differed by a median 3% of the mean reaction energy (0.04 eV), and four by over 10%. On the same structures and one k-point, VASP differed from our DFT code by a mean 0.7% in both 173 reaction energies (0.01 eV) and 100 removal energies (0.03 eV).", "lowest_structure_in_r²SCAN+rVV10": "The added atoms lie on the surface, and break none of its back bonds.", "reaction_energies_eV (negative is downhill)": [{"reaction": "1/2 I₂(g) → I(surface)", "mean_from_the_starting_surface": {"r²SCAN+rVV10": -2.13, "RPBE": -1.15, "rev-vdW-DF2": -1.84}, "methods_on_its_sign": "they agree", "mean_from_3_to_4_in_the_cell": {"r²SCAN+rVV10": -2.01, "RPBE": -0.99, "rev-vdW-DF2": -1.72}}, {"reaction": "I(g) → I(surface)", "mean_from_the_starting_surface": {"r²SCAN+rVV10": -3.18, "RPBE": -2.15, "rev-vdW-DF2": -2.95}, "methods_on_its_sign": "they agree"}, {"reaction": "HI(g) → I(surface) + 1/2 H₂(g)", "mean_from_the_starting_surface": {"r²SCAN+rVV10": -2.08, "RPBE": -1.11, "rev-vdW-DF2": -1.83}, "methods_on_its_sign": "they agree"}], "taking_off_an_atom": {"about": "The energy to take one atom of the surface into the gas, alone or with ligands from within 5 Å. PET-MAD-S ranked up to 12 unlike atoms that have enough within that reach, mostly with only their own and the nearest others, and DFT relaxed what the easiest of those left behind. That had no further search, so each value is an upper bound on its reaction's energy in this cell. A lone atom was taken from a modified site. Bonds and moves are net changes, since a like atom can drop into the hole. Only these products were tried.", "from_this_surface": [{"leaves_as": "Ir(g)", "its_unpaired_electrons_in_r²SCAN+rVV10": 3, "energy_eV": {"r²SCAN+rVV10": 8.55, "RPBE": 7.09, "rev-vdW-DF2": 8.54}, "methods_on_the_sign": "they agree", "bonds_cut": {"Ir–Ir": 9, "Ir–I": 1}, "net_bonds_gained_by_the_rest": {"Ir–I": -1}, "atoms_tried": 1, "largest_move_of_the_rest_Å": 0.95}, {"leaves_as": "IrI₃(g)", "its_unpaired_electrons_in_r²SCAN+rVV10": 2, "energy_eV": {"r²SCAN+rVV10": 9.85, "RPBE": 6.12, "rev-vdW-DF2": 8.9}, "methods_on_the_sign": "they agree", "bonds_cut": {"Ir–Ir": 9, "Ir–I": 8}, "its_ligands": "It had 1 of its 3 ligands, and took 2 from other atoms.", "atoms_tried": 1, "largest_move_of_the_rest_Å": 0.1, "with_the_rest_in_its_lowest_known_form": {"about": "Another calculation reached a lower structure of the remaining atoms, by taking Ir off the surface with added I (1 in the cell). Getting there from this one may take several hops, which weren't calculated.", "energy_eV": {"r²SCAN+rVV10": 9.64, "RPBE": 5.9, "rev-vdW-DF2": 8.72}}}], "from_the_starting_surface": [{"leaves_as": "Ir(g)", "its_unpaired_electrons_in_r²SCAN+rVV10": 3, "energy_eV": {"r²SCAN+rVV10": 9.39, "RPBE": 8.04, "rev-vdW-DF2": 9.35}, "methods_on_the_sign": "they agree", "bonds_cut": {"Ir–Ir": 9}, "atoms_tried": 1, "largest_move_of_the_rest_Å": 0.05}]}, "the_modified_layer": {"about": "All in r²SCAN+rVV10, as means over each group. For the surface's own atoms, two numbers are the values before and after the modification. Bonds are judged by distance. A back bond joins two of the starting surface's atoms, other than H and terminal groups, and counts as broken once it's 25% longer or another atom has gone into it. ICOHP (more negative for a stronger covalent bond, and not a bond energy) and the bond order ICOBI come from our DFT code's own, still provisional projection, and compare only between bonds of the same elements. Bader's charges are left out where their basins are in doubt. Löwdin's depend on the projection, and show only trends.", "added_atoms": [{"atoms": "4 I, bonded to 3 Ir, in an fcc hollow", "height_over_those_Å": 2.24, "Bader_charge_e": -0.06, "Löwdin_charge_e": 0.01, "I–Ir": {"length_Å": 2.749, "ICOHP_eV": -1.65, "ICOBI": 0.29}}], "lowest_and_highest_added_atom_over_the_starting_top_Å": [2.25, 2.25], "mean_distance_to_the_nearest_like_added_atom_Å": {"I": 4.7}, "the_surface's_atoms": [{"atoms": "12 Ir, bonded to 1 I of the added atoms", "rise_Å": 0.0, "Bader_charge_e": [-0.07, -0.03], "change_of_Löwdin_charge_e": 0.01, "back_bonds_an_atom": {"before": 9.0, "kept": 9.0}, "kept_back_bonds": {"to": "Ir", "length_Å": [2.699, 2.699], "ICOHP_eV": [-1.53, -1.49], "ICOBI": [0.277, 0.255]}}], "broken_back_bonds_in_the_cell": 0}, "levels_eV": {"work_function_before_and_after": {"r²SCAN+rVV10": [5.65, 4.04], "RPBE": [5.36, 3.81], "rev-vdW-DF2": [5.77, 4.12]}, "its_change": {"r²SCAN+rVV10": -1.61, "RPBE": -1.55, "rev-vdW-DF2": -1.65}}, "other_structures": {"others_that_r²SCAN+rVV10_relaxed_to_within_0.01_to_0.2_eV_a_cell": 1, "some_with_other_sites_or_bonds (which needn't be the next lowest)": [{"r²SCAN+rVV10_energy_above_this_one_eV_a_cell": 1.67, "added_atoms": "4 I bonded to 3 Ir. Broken bonds of the surface's own: 24. New ones: 24."}]}, "structure": {"about": "Relaxed in r²SCAN+rVV10, in Cartesian Å, and without its 36 deepest atoms.", "cell": [[9.391, 0.0, 0.0], [-4.695, 8.133, 0.0], [0.0, 0.0, 28.0]], "added": ["I 0.00 5.42 13.04", "I 2.35 1.36 13.04", "I 4.70 5.42 13.04", "I 7.04 1.36 13.04"], "others": ["Ir -3.14 8.11 10.80", "Ir -0.79 4.05 10.80", "Ir 1.55 8.11 10.80", "Ir 3.90 4.05 10.80", "Ir -3.11 5.42 10.80", "Ir -0.76 1.36 10.80", "Ir -0.79 6.80 10.80", "Ir 1.55 2.73 10.80", "Ir 1.59 5.42 10.80", "Ir 3.93 1.36 10.80", "Ir 3.90 6.80 10.80", "Ir 6.25 2.73 10.80", "Ir -3.91 6.79 8.63", "Ir -1.56 2.72 8.63", "Ir 0.79 6.79 8.63", "Ir 3.14 2.72 8.63", "Ir 0.77 1.36 8.63", "Ir -1.58 5.42 8.63", "Ir -1.56 8.12 8.63", "Ir 0.79 4.06 8.63", "Ir 5.47 1.36 8.63", "Ir 3.12 5.42 8.63", "Ir 3.14 8.12 8.63", "Ir 5.48 4.06 8.63"]}, "run_times": ["r²SCAN+rVV10 relaxation of the starting surface in our DFT code, with other functionals' single points (60 atoms): 1,848 s on 16 vCPUs (AMD EPYC).", "r²SCAN+rVV10 relaxations of a gas in our DFT code, with other functionals' single points, 6 runs (1 to 4 atoms): 29 to 2,620 s each on 8 vCPUs (AMD EPYC).", "relaxations with the treatment undone, on the learned potential PET-MAD-S (1.6): 31 s on 32 vCPUs (Intel Xeon).", "r²SCAN+rVV10 relaxations of the surfaces that products leave behind, in our DFT code, with other functionals' single points, 2 runs (59 to 63 atoms): 1,747 to 2,437 s each on 32 vCPUs (Intel Xeon).", "basin hopping on the learned potentials PET-MAD-XS and PET-MAD-S (1.6), 2 runs (64 atoms): 611 to 684 s each on 16 vCPUs (Intel Xeon).", "r²SCAN+rVV10 relaxations of a coverage's candidates in our DFT code, with other functionals' single points (64 atoms): 6,998 s on 32 vCPUs (Intel Xeon).", "relaxations with a learned potential, and not DFT (64 atoms): 1 s on one shared H100."]}